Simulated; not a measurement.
{"formula": "Ca2RhP", "space_group": "Amm2", "property": "plasma frequency and Fermi velocity", "method": {"name": "r²SCAN", "program": "The DFT code and BoltzTraP2 26.3.1", "known_error": "In our tests on 28 metals, its plasma frequencies missed the measured ones by 13% in the median and were mostly too high, most of all in the magnets Fe and FeSn, at 1.7 and 2.6 times the measured."}, "notes": ["BoltzTraP2 interpolated the bands from 6864 irreducible k-points. The sums over the Fermi surface are at 300 K, without spin–orbit coupling. The plasma frequency is Drude's, unscreened. All electrons are taken to have one mean free path λ, which isn't calculated. Correlations that make electrons heavier are left out."], "values": {"plasma_frequency_eV": 2.06, "rms_fermi_velocity_1e5_m_per_s": 3.57, "resistivity_times_mean_free_path_1e-16_ohm_m2": 44.3, "lowest_plasma_frequency_eV": 1.47, "highest_plasma_frequency_eV": 2.88, "resistivity_times_mean_free_path_along_best_axis_1e-16_ohm_m2": 23.3, "resistivity_times_mean_free_path_along_worst_axis_1e-16_ohm_m2": 97.4}, "structure": {"cell": {"a": 4.39, "b": 4.425, "c": 9.4}, "sites": [["Ca", "2a", 0, 0, 0], ["Ca", "2b", 0.5, 0, 0.2957], ["Rh", "2a", 0, 0, 0.6881], ["P", "2b", 0.5, 0, 0.6079]], "relaxed_in": "r²SCAN", "starting_structure": "a calculated one from the Alexandria database"}, "ground_state": {"method": "r²SCAN", "program": "dft", "energy_above_hull_meV_per_atom": 69, "magnetic_order": "none"}, "notes_on_the_results": {"notes": ["The plasma frequency is 2.88 eV along a, 1.50 along b and 1.47 along c, with a root mean square of 2.06. On their own k-mesh, these sums have 0.29 states per eV and atom at the Fermi level.", "The resistivity times λ is 23.3 × 10⁻¹⁶ Ω m² along a, 69.1 along b and 97.4 along c, with a harmonic mean of 44.3."]}, "run_times": {"this_property": ["r²SCAN single point with band energies, 6 runs (4 atoms, 504 k-points): from 15 s (bands at 150 k-points) to 23 s (bands at 320 k-points) on 4 vCPUs (AMD EPYC), summing to 1.9 min.", "r²SCAN single point with band energies, 4 runs (4 atoms, 504 k-points): from 11 s (bands at 872 k-points) to 27 s (bands at 3,432 k-points) on 16 vCPUs (AMD EPYC), summing to 84 s.", "BoltzTraP2, band interpolation and Boltzmann transport, 4 runs (4 atoms, 2 bands): from 2 s (348 irreducible k-points) to 34 s (2,492 irreducible k-points) on 4 vCPUs (AMD EPYC), summing to 44 s.", "BoltzTraP2, band interpolation and Boltzmann transport (4 atoms, 2 bands, 6,864 irreducible k-points): 2.2 min on 32 vCPUs (AMD EPYC).", "Together these used 1.7 vCPU-hours."]}}